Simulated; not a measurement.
{"formula": "Mg7Pd2Ga2", "space_group": "C2/m", "property": "electric field gradients and quadrupole couplings", "method": {"name": "r²SCAN", "program": "our DFT code", "known_error": "In our tests on 74 crystals, 83 quadrupole couplings of various elements lay typically 10% from the measured ones, and within 25% four times in five, though small ones can be far off."}, "notes": ["The gradients are for atoms at rest. Vzz is the tensor's principal value of largest size. A coupling is the size of eQVzz/h, for the isotope's tabulated quadrupole moment Q (Stone, IAEA, INDC(NDS)-0833, 2021). A site's number counts its element's sites in the structure's order.", "The gradient at Pd is what is left of large parts that cancel. In our repeats of gradients over 0.3 × 10²¹ V/m² that passed our other checks, our DFT code's and VASP's sizes differed by over a quarter at 3 of 36 sites of Pd and 12 of 55 of Pt."], "caution": "Some of these results are doubtful; see the notes after them.", "structure": {"cell": {"a": 7.18, "b": 8.236, "c": 7.13, "beta": 106.31}, "sites": [["Mg", "2a", 0, 0, 0], ["Mg", "4i", 0.1673, 0, 0.4286], ["Mg", "8j", 0.2023, 0.3133, 0.1785], ["Pd", "4i", 0.3828, 0, 0.1763], ["Ga", "4h", 0, 0.3071, 0.5]], "relaxed_in": "r²SCAN", "starting_structure": "a calculated one from the Alexandria database"}, "values": {"sites": {"Mg1": {"Vzz_1e21_V_per_m2": -3.25, "asymmetry": 0.07, "isotope": "25Mg", "quadrupole_coupling_size_MHz": 15.6, "highest_NQR_line_MHz": 4.69}, "Mg2": {"Vzz_1e21_V_per_m2": -1.37, "asymmetry": 0.52, "isotope": "25Mg", "quadrupole_coupling_size_MHz": 6.57, "highest_NQR_line_MHz": 1.88}, "Mg3": {"Vzz_1e21_V_per_m2": -1.35, "asymmetry": 0.95, "isotope": "25Mg", "quadrupole_coupling_size_MHz": 6.47, "highest_NQR_line_MHz": 1.73}, "Pd": {"Vzz_1e21_V_per_m2": 0.92, "asymmetry": 0.67, "isotope": "105Pd", "quadrupole_coupling_size_MHz": 14.7, "highest_NQR_line_MHz": 4.12}, "Ga": {"Vzz_1e21_V_per_m2": -4.18, "asymmetry": 0.63, "Vzz_axis": "at 36° to its shortest bond (to Pd)", "isotope": "69Ga", "quadrupole_coupling_size_MHz": 17.3, "highest_NQR_line_MHz": 9.2}}}, "ground_state": {"method": "r²SCAN", "program": "our DFT code", "energy_above_hull_meV_per_atom": 5, "magnetic_order": "none"}, "notes_on_the_results": {"notes": ["By Löwdin's projections, Ga's p orbital along the axis of Vzz holds 1.20 electrons, and the two across it 1.04 each on average. These counts move charge from anions to cations, so they compare only between sites with like neighbours, and to about 0.03 electron. In our tests an imbalance of under 0.2 electron followed the gradient poorly.", "At Mg1, Mg2, Mg3 and Pd, a coarser mesh of k-points may change the gradient by up to a quarter, or by 0.04 × 10²¹ V/m² where it is small.", "Where the asymmetry is near 1, Vzz's sign and axis say little."]}, "run_times": {"this_property": ["Our DFT code, r²SCAN single point with electric field gradients, 2 runs (11 atoms): 10 s (432 k-points) and 20 s (960 k-points) on 16 vCPUs (AMD EPYC).", "Our DFT code, r²SCAN single point (11 atoms, 432 k-points): 14 s on 16 vCPUs (AMD EPYC).", "Together these used 12 vCPU-minutes."]}}